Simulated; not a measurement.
{"material": "A free film of monoclinic (P2₁/c) Hf0.5Zr0.5O2 with (-101) faces, 8 layers of cations thick, at its crystal's own lattice, with 3 × (HCl taken up) on each face of the cell", "series": ["A free film of monoclinic (P2₁/c) Hf0.5Zr0.5O2 with (-101) faces, 8 layers of cations thick, at its crystal's own lattice, with both faces ended alike. What changes is the ending.", "A free film of a compound in the phase monoclinic (P2₁/c) with (-101) faces, 8 layers of cations thick, at its crystal's own lattice, with 3 × (HCl taken up) on each face of the cell. What changes is the compound.", "A free film of Hf0.5Zr0.5O2 with faces that come from the fluorite cube's {110}, 8 layers of cations thick, at its crystal's own lattice, with 3 × (HCl taken up) on each face of the cell. What changes is the phase and its face.", "A free film of monoclinic (P2₁/c) Hf0.5Zr0.5O2 with (-101) faces, 8 layers of cations thick, at its crystal's own lattice, with n × (HCl taken up) on each face of the cell. What changes is the number n."], "method": "Plane-wave PAW DFT in VASP 6.6.1, with static nuclei and a 600 eV cutoff, on a neutral periodic film of Hf8Zr8O32Cl6H6 with 14 Å of vacuum and a dipole correction. It was cut from the crystal's r²SCAN+rVV10 structure (indexed on a cell of 5.107, 5.209 and 5.268 Å at 90.0°, 99.2° and 90.0°), with a face of 5.209 × 6.726 Å at 90.0°. Hf and Zr fill alternate planes, which cross the film. Energies are on a 2×1 k-mesh that is shifted off Γ. Levels are on a 2×2 one with Γ, which can miss a band's edge, and so are HSE06's energies, as differences from r²SCAN+rVV10's. One-shot HSE06 is HSE06's energy and levels on r²SCAN+rVV10's orbitals, without self-consistency. There is no vibrational energy, substrate or electrode. The learned potential PET-MAD, with an electrostatic term of ours, relaxed 740 arrangements of a face on 2 cuts of the crystal, with the inside held, and then 64 whole films. It also relaxed 8 starts made from the forms that like films take at another thickness or strain, in a smaller cell or in a like compound, or from its own with Hf and Zr exchanged. With steps from PET-MAD, r²SCAN+rVV10 relaxed 8 structures, and this is the lowest that keeps the phase. The others ended +0.16, +0.19, +0.20, +0.22, +0.31, +0.31 and +0.35 eV from it. No larger cell was searched, and no other phase unless this film or a like one fell into it. Every atom was free, with no symmetry. The other functionals' values are single points on that structure and on its crystal's. By our own marks, a film keeps its phase if at most a twentieth of its middle layers' bonds break, as few are new, and as vectors they lie within 0.42 Å of the crystal's on average. A bond that moves by over 1.2 Å counts as broken.", "known_errors": ["We have no measured energy for this sort of ending.", "The crystals' ionisation energies in HSE06, one-shot or self-consistent, against 9 from photoemission on oxides and GaN: 7% off on average (our mark is 10%), and 3 are too large in size; the changes between them are 71% off (mark 50%), and 24 of 27 go the right way. This missed our marks.", "A search with twice the effort, from another seed, found a lower form, by over 0.02 J/m², in 3 of 34 films with an ending or moved ions that keep their phase. The largest gain was 0.09 J/m², or 8% of their mean surface energy.", "The records give the forms so found, but a film with no such start may have missed as much.", "With hydrogen on the faces, the levels depend on which of several nearly tied arrangements is lowest. In 33 of our first 94 watered films with several forms, those within 0.1 eV of each other differed by over 0.5 eV in the vacuum's step, and by up to 1.9 eV, or 30% of an ionisation energy.", "In PBEsol, Quantum ESPRESSO's energies for each area differ from VASP's by 1.1% on average, in 82 of our bare films.", "On average over the 306 of our bare Hf0.5Zr0.5O2 films that had both, one-shot HSE06 differs from self-consistent HSE06 by 0.2% in the energy for each area, +0.05 eV (+0.6%) in the ionisation energy and +0.13 eV (+2.4%) in the gap."], "thickness_at_the_crystal's_density_nm": 1.58, "r²SCAN+rVV10_phase": "Of the 78 bonds that its middle has as cut, it has broken 0, and it has made 0 new. As vectors they lie 0.14 Å from the crystal's. The coordination there is 6.6. So it keeps its phase.", "energies": {"about": "The film's energy over that of its crystal and the gases, for the area of its two faces, so it's their mean. The cell takes up 6 HCl, as free molecules at 0 K.", "surface_energy_J_per_m2": {"r²SCAN+rVV10": -0.258, "r²SCAN": -0.224, "PBEsol": -0.315, "LDA": -0.608, "one-shot HSE06": -0.154}, "the_compound's_usual_phase": "monoclinic (P2₁/c)", "the_film's_energy_over_that_phase's_crystal_and_the_gases_meV_per_cation": {"r²SCAN+rVV10": -70.4, "r²SCAN": -61.3, "PBEsol": -86.1, "LDA": -166.3, "one-shot HSE06": -42.1}, "coverage": "8.56 × (HCl taken up) per nm²", "energy_of_the_change_from_the_bare_film_eV": {"for": "each (HCl taken up)", "r²SCAN+rVV10": -1.446, "r²SCAN": -1.277, "PBEsol": -1.252, "LDA": -1.594, "one-shot HSE06": -1.143, "methods_agree_on_the_sign": "yes"}}, "r²SCAN+rVV10_stress": {"about": "The film's stress beyond its crystal's, as the mean of its two faces. It's positive where a face would shrink, and x is along the cell's first axis.", "surface_stress_N_per_m": {"xx": 0.31, "yy": -3.56, "xy": 0.02}}, "levels_eV": {"the_top's_vacuum_over_the_bottom's": {"r²SCAN+rVV10": -0.01, "r²SCAN": -0.01, "PBEsol": -0.01, "LDA": -0.01}, "about_the_edges": "Against the vacuum beside each face. The film's own edges are its last filled and first empty levels, wherever in the film they lie. The crystal's edges are those of the bulk, placed by the mean potential at the middle layers' cations, so they leave out surface states and confinement.", "the_film's_own_edges": {"r²SCAN+rVV10": {"top": {"ionisation_energy": 7.9, "electron_affinity": 4.18}, "bottom": {"ionisation_energy": 7.91, "electron_affinity": 4.19}, "gap": 3.72}, "one-shot HSE06": {"top": {"ionisation_energy": 8.56, "electron_affinity": 3.71}, "bottom": {"ionisation_energy": 8.56, "electron_affinity": 3.72}, "gap": 4.84}}, "the_crystal's_edges": {"r²SCAN+rVV10": {"top": {"ionisation_energy": 8.44, "electron_affinity": 4.17}, "bottom": {"ionisation_energy": 8.45, "electron_affinity": 4.18}, "gap": 4.27}, "one-shot HSE06": {"top": {"ionisation_energy": 9.17, "electron_affinity": 3.72}, "bottom": {"ionisation_energy": 9.18, "electron_affinity": 3.73}, "gap": 5.45}}, "change_in_the_crystal's_ionisation_energy_from_the_bare_film_as_the_faces'_mean": {"r²SCAN+rVV10": 1.74, "one-shot HSE06": 1.74, "methods_agree_on_the_sign": "yes"}}, "r²SCAN+rVV10_structure": {"about": "Coordinations are Hoppe's effective ones, with their weighted bond lengths. An anion's charge is Bader's, with its hydrogens'. A face's anions are those down to 1.2 Å under its outer layer of cations.", "space_group_within_0.05_A": "P2_1", "its_cut_leaves_two_like_faces": true, "the_crystal": {"coordination": 6.7, "bond_A": 2.134, "bader_charge_e": 2.66, "anions": ["4 O on 3 cations at 2.09 Å, -1.31 e", "4 O on 4 cations at 2.20 Å, -1.36 e"]}, "layers_of_cations_from_the_top": {"coordination": [6.5, 6.5, 6.6, 6.7, 6.7, 6.6, 6.5, 6.5], "bond_A": [2.24, 2.126, 2.129, 2.131, 2.131, 2.129, 2.126, 2.24], "bader_charge_e": [2.6, 2.66, 2.66, 2.66, 2.66, 2.66, 2.66, 2.6]}, "spacings_between_them_A": [2.056, 1.995, 1.982, 2.0, 1.982, 1.995, 2.055], "their_changes_from_the_crystal's_percent": [3.9, 1.2, 0.2, 1.5, 0.2, 1.2, 3.9], "each_face's_anions_and_any_foreign_ones_inside": {"top": ["2 Cl on 1 cation at 2.51 Å, -0.65 e", "1 Cl on 2 cations at 2.56 Å, -0.66 e", "2 O on 3 cations at 2.07 Å, -1.29 e", "1 OH on 3 cations at 2.29 Å, -0.71 e", "1 OH2 on 1 cation at 2.19 Å, -0.01 e"], "bottom": ["2 Cl on 1 cation at 2.51 Å, -0.65 e", "1 Cl on 2 cations at 2.56 Å, -0.66 e", "2 O on 3 cations at 2.07 Å, -1.29 e", "1 OH on 3 cations at 2.29 Å, -0.71 e", "1 OH2 on 1 cation at 2.19 Å, -0.01 e"]}, "cell_A": [[5.209, 0.0, 0.0], [0.0, 6.726, 0.0], [0.0, 0.0, 32.6]], "fractional_positions": {"H": "0.3238 0.6170 0.7848; 0.1573 0.8155 0.7827; 0.1112 0.0411 0.7374; 0.6122 0.9607 0.2625; 0.6574 0.1861 0.2173; 0.8235 0.3849 0.2152", "Cl": "0.8301 0.9578 0.7843; 0.3132 0.3149 0.7806; 0.8052 0.5241 0.7451; 0.3054 0.4777 0.2546; 0.8131 0.6871 0.2194; 0.3305 0.0444 0.2154", "O": "0.3282 0.7577 0.7764; 0.2270 0.0448 0.7134; 0.6993 0.1154 0.7069; 0.3324 0.6293 0.6932; 0.8171 0.7967 0.6769; 0.7580 0.3884 0.6541; 0.2469 0.3102 0.6518; 0.1914 0.8872 0.6295; 0.6843 0.0643 0.6142; 0.7477 0.6457 0.5948; 0.2562 0.5691 0.5896; 0.3092 0.1556 0.5677; 0.8126 0.3242 0.5549; 0.7560 0.9081 0.5329; 0.2447 0.8345 0.5274; 0.1776 0.4142 0.5054; 0.6778 0.5879 0.4945; 0.7448 0.1674 0.4725; 0.2562 0.0939 0.4670; 0.3129 0.6779 0.4450; 0.8096 0.8464 0.4322; 0.7564 0.4329 0.4103; 0.2481 0.3563 0.4051; 0.1844 0.9376 0.3856; 0.6918 0.1147 0.3704; 0.7475 0.6917 0.3482; 0.2586 0.6136 0.3457; 0.3177 0.2052 0.3230; 0.8333 0.3726 0.3068; 0.2006 0.8863 0.2929; 0.7279 0.9573 0.2865; 0.8283 0.2442 0.2235", "Hf": "0.5622 0.8416 0.7235; 0.0508 0.6049 0.6467; 0.5450 0.3524 0.5995; 0.0423 0.1288 0.5227; 0.5425 0.8732 0.4772; 0.0453 0.6495 0.4003; 0.5514 0.3971 0.3532; 0.0629 0.1601 0.2763", "Zr": "0.4494 0.3393 0.7078; 0.9500 0.0877 0.6585; 0.4568 0.8652 0.5833; 0.9558 0.6120 0.5385; 0.4559 0.3901 0.4614; 0.9572 0.1367 0.4166; 0.4505 0.9143 0.3414; 0.9502 0.6625 0.2921"}}, "run_times": ["a crystal's r²SCAN+rVV10 relaxation in VASP, with steps from PET-MAD, 5 runs (12 to 24 atoms): 246 to 776 s each on 16 vCPUs (AMD EPYC, Intel Xeon).", "a search of the faces with the learned potential PET-MAD, 6 runs (48 to 60 atoms): 167 to 627 s each on 16 vCPUs (AMD EPYC).", "a film's r²SCAN+rVV10 relaxation in VASP, with steps from PET-MAD, 14 runs (48 to 60 atoms): 436 to 1,293 s each on 16 vCPUs (AMD EPYC, Intel Xeon).", "relaxations with the learned potential PET-MAD, 5 runs (48 to 60 atoms): 32 to 53 s each on 8 vCPUs (AMD EPYC, Intel Xeon).", "a film's single points in VASP, in r²SCAN+rVV10, r²SCAN, PBEsol and the LDA, with Bader's charges by critic2, 2 runs (48 to 60 atoms): 437 to 774 s each on 16 vCPUs (AMD EPYC, Intel Xeon).", "a film's one-shot HSE06 single point in VASP, after one in r²SCAN+rVV10, 2 runs (48 to 60 atoms): 672 to 767 s each on 16 vCPUs (AMD EPYC).", "a crystal's single points in VASP, in r²SCAN+rVV10, r²SCAN, PBEsol and the LDA, with Bader's charges by critic2 (12 atoms): 119 s on 8 vCPUs (Intel Xeon).", "a crystal's one-shot HSE06 single point in VASP, after one in r²SCAN+rVV10, 2 runs (12 atoms): 100 to 210 s each on 8 vCPUs (AMD EPYC, Intel Xeon).", "a crystal's single points in VASP, in r²SCAN+rVV10, r²SCAN, PBEsol and the LDA, with Bader's charges by critic2 (12 atoms): 322 s on 16 vCPUs (AMD EPYC).", "a film's HSE06 single point in VASP, after one in r²SCAN+rVV10 (48 atoms): 4,838 s on 32 vCPUs (Intel Xeon).", "a crystal's HSE06 single point in VASP, after one in r²SCAN+rVV10 (12 atoms): 904 s on 16 vCPUs (AMD EPYC).", "a molecule's r²SCAN+rVV10 relaxation in VASP, and its single points in the other functionals (2 atoms): 239 s on 16 vCPUs (AMD EPYC)."]}